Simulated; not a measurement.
{"series": "Knocking Al, kicked with any ligands of its own, off bare α-Al₂O₃(0001), along the normal, after a modification (O replaced by 2 Br)", "what_changes": "the coverage, and with it the site", "about": "These values are gathered from the members' own records, and the series may have further members that aren't given here. A pair of members is compared in the methods that have both. The methods disagree on it if two put it in opposite orders, each by more than any stated margin, and it's otherwise too close to tell if one is within that margin. Signs are counted likewise. A percentage is null where the mean size is within the margin. Agreement between methods doesn't show that they're right.", "quantities": [{"quantity": "the least kick that takes it off, in eV", "methods_and_checks": ["Molecular dynamics in r²SCAN in VASP, on few k-points, with each threshold found to within 3%. Where surfaces are compared, each has one site, chosen for its few bonds to the host, and beside a foreign atom if any is. It needn't be the easiest site. A group's atoms all get the same velocity, and the threshold for a recoil of just one of them could be quite different. A sample was searched again in other functionals. Three thresholds in r²SCAN were checked against electron-beam damage. A threshold's largest part is the energy to free an atom, which was checked by 24 elements' cohesive energies, without zero-point or spin–orbit terms. In r²SCAN those are a mean of 0.36 eV (6%) off, and the differences between elements 0.51 eV (25%), of which 94% have the right sign. The three thresholds meet the marks that were set beforehand, and those differences miss theirs, of 20%. Neither check has a surface of this sort, so it's unchecked."], "members": [{"member": "none: Al from atom 133, with 3 bonds to O", "note": "Its own record lists doubts.", "r²SCAN": 16.9}, {"member": "4 in the cell, or 2.9 per nm²: AlBr from atom 129, with 4 bonds to Br and O", "note": "A weaker kick tears the group apart, so this doesn't show how strongly its leading atom is held. Its own record lists doubts.", "r²SCAN": 21.0}, {"member": "7 in the cell, or 5.1 per nm²: AlBr₂ from atom 109, with 2 bonds to Br", "note": "AlBr₃ leaves. Its own record lists doubts.", "r²SCAN": 2.94}]}, {"quantity": "the frozen removal energy, in eV", "methods_and_checks": ["In VASP, on few k-points. The energy to take the kicked atoms far away with every atom frozen, theirs and the slab's, as single points on the r²SCAN structure. The slab and the free atoms are each neutral, and each the lowest that a few starting spins led to. The other methods start from r²SCAN's electronic states, and only rVV10 has long-range dispersion. Nothing relaxes, so it's more than a desorption energy. It can't be measured."], "members": [{"member": "none: Al from atom 133, with 3 bonds to O", "note": "Its own record lists doubts.", "r²SCAN": 14.37, "r²SCAN+rVV10": 14.54, "PBEsol": 14.7, "RPBE": 13.05, "HSE06": 14.15}, {"member": "4 in the cell, or 2.9 per nm²: AlBr from atom 129, with 4 bonds to Br and O", "note": "Its own record lists doubts.", "r²SCAN": 10.22, "r²SCAN+rVV10": 10.51, "PBEsol": 9.7, "RPBE": 8.48, "HSE06": 10.4}, {"member": "7 in the cell, or 5.1 per nm²: AlBr₂ from atom 109, with 2 bonds to Br", "note": "Its own record lists doubts.", "r²SCAN": 4.32, "r²SCAN+rVV10": 4.54, "PBEsol": 4.23, "RPBE": 3.58, "HSE06": 4.37}], "agreement": {"margin": 0.1, "all methods": {"on_each_member's_sign": {"agree": 3, "disagree": 0}, "on_each_pair's_order": {"agree": 3, "disagree": 0}}, "r²SCAN+rVV10 against r²SCAN": {"on_each_member's_sign": {"agree": 3, "disagree": 0}, "on_each_pair's_order": {"agree": 3, "disagree": 0}, "mean_difference": 0.227, "mean_absolute_difference_as_percent_of_the_mean_size": 2.4, "mean_absolute_difference_in_changes_between_members_as_percent_of_their_mean_size": 1.2}, "PBEsol against r²SCAN": {"on_each_member's_sign": {"agree": 3, "disagree": 0}, "on_each_pair's_order": {"agree": 3, "disagree": 0}, "mean_difference": -0.0933, "mean_absolute_difference_as_percent_of_the_mean_size": 3.3, "mean_absolute_difference_in_changes_between_members_as_percent_of_their_mean_size": 8.5}, "RPBE against r²SCAN": {"on_each_member's_sign": {"agree": 3, "disagree": 0}, "on_each_pair's_order": {"agree": 3, "disagree": 0}, "mean_difference": -1.27, "mean_absolute_difference_as_percent_of_the_mean_size": 13.1, "mean_absolute_difference_in_changes_between_members_as_percent_of_their_mean_size": 10.0}, "HSE06 against r²SCAN": {"on_each_member's_sign": {"agree": 3, "disagree": 0}, "on_each_pair's_order": {"agree": 3, "disagree": 0}, "mean_difference": 0.00333, "mean_absolute_difference_as_percent_of_the_mean_size": 1.6, "mean_absolute_difference_in_changes_between_members_as_percent_of_their_mean_size": 4.0}}}]}